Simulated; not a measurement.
{"series": "surface segregation, as the dopant changes (its sublattice: cation sites; crystal: InP; face: (001)-2×2; cover: H)", "what_changes": "the dopant", "about": "These values are gathered from the members' own records, and the series may have further members that aren't given here. A pair of members is compared in the methods that have both. The methods disagree on it if two put it in opposite orders, each by more than any stated margin, and it's otherwise too close to tell if one is within that margin. Signs are counted likewise. A percentage is null where the mean size is within the margin. Agreement between methods doesn't show that they're right.", "quantities": [{"quantity": "the segregation energy from a deep layer to the lowest site in the outermost layer of the atoms that it replaces, with any cover left in place, in eV", "methods_and_checks": ["Plane-wave PAW DFT on slabs in the DFT code, with no zero-point terms. The structures were relaxed with r²SCAN+rVV10, and any other method is a single point on those. This sort of step missed our check against measurements. Against 6 measured segregation enthalpies on Si(001) and Ge(001), r²SCAN+rVV10 was off by 0.29 eV on average (53% of their mean size), and too low in 4. On the same structures the error was 0.30 eV (53%) in HSE06-D3(BJ), 0.26 eV (47%) in rev-vdW-DF2, 0.28 eV (51%) in RPBE. Of 9 differences over 0.3 eV between those cases, r²SCAN+rVV10 had the right sign in 8, and was off by 0.39 eV (72%) on average. The references are all one laboratory's, from growth that may not have reached equilibrium, and no compound was checked. RPBE has no dispersion term, so can put a state that dispersion binds, as it does a large adsorbed molecule, far too high. The methods' agreement is therefore also counted without it. "], "members": [{"member": "Al", "r²SCAN+rVV10": 0.12, "HSE06-D3(BJ)": 0.12, "rev-vdW-DF2": 0.13, "RPBE": 0.09, "ωB97M-V": 0.13}, {"member": "B", "r²SCAN+rVV10": -0.21, "HSE06-D3(BJ)": -0.17, "rev-vdW-DF2": -0.22, "RPBE": -0.34, "ωB97M-V": -0.13}, {"member": "Be", "note": "Its own record lists a doubt. The program warned of one of its states in HSE06-D3(BJ).", "r²SCAN+rVV10": 0.03, "HSE06-D3(BJ)": -0.2, "rev-vdW-DF2": 0.22, "RPBE": 0.15}, {"member": "Cd", "note": "Its own record lists a doubt. The program warned of one of its states in HSE06-D3(BJ).", "r²SCAN+rVV10": -0.34, "HSE06-D3(BJ)": -0.4, "rev-vdW-DF2": -0.31, "RPBE": -0.37}, {"member": "Ga", "r²SCAN+rVV10": 0.04, "HSE06-D3(BJ)": 0.06, "rev-vdW-DF2": 0.04, "RPBE": 0.01, "ωB97M-V": 0.06}, {"member": "Ge", "note": "The program warned of one of its states in RPBE.", "r²SCAN+rVV10": -0.4, "HSE06-D3(BJ)": -0.44, "rev-vdW-DF2": -0.3, "RPBE": -0.32}, {"member": "Mg", "note": "Its own record lists a doubt. The program warned of one of its states in HSE06-D3(BJ).", "r²SCAN+rVV10": -0.27, "HSE06-D3(BJ)": -0.32, "rev-vdW-DF2": -0.23, "RPBE": -0.27}, {"member": "Si", "r²SCAN+rVV10": -0.34, "HSE06-D3(BJ)": -0.39, "rev-vdW-DF2": -0.24, "RPBE": -0.27}, {"member": "Zn", "note": "Its own record lists a doubt. The program warned of one of its states in HSE06-D3(BJ).", "r²SCAN+rVV10": -0.11, "HSE06-D3(BJ)": -0.16, "rev-vdW-DF2": -0.1, "RPBE": -0.19}], "agreement": {"margin": 0.03, "all methods but RPBE": {"on_each_member's_sign": {"agree": 8, "disagree": 1}, "on_each_pair's_order": {"agree": 26, "disagree": 3, "too_close_to_tell": 7}}, "all methods": {"on_each_member's_sign": {"agree": 7, "disagree": 1, "too_close_to_tell": 1}, "on_each_pair's_order": {"agree": 24, "disagree": 6, "too_close_to_tell": 6}}, "HSE06-D3(BJ) against r²SCAN+rVV10": {"on_each_member's_sign": {"agree": 8, "disagree": 0, "too_close_to_tell": 1}, "on_each_pair's_order": {"agree": 31, "disagree": 1, "too_close_to_tell": 4}, "mean_difference": -0.0467, "mean_absolute_difference_as_percent_of_the_mean_size": 29.0, "mean_absolute_difference_in_changes_between_members_as_percent_of_their_mean_size": 34.7}, "rev-vdW-DF2 against r²SCAN+rVV10": {"on_each_member's_sign": {"agree": 8, "disagree": 0, "too_close_to_tell": 1}, "on_each_pair's_order": {"agree": 29, "disagree": 1, "too_close_to_tell": 6}, "mean_difference": 0.0522, "mean_absolute_difference_as_percent_of_the_mean_size": 26.3, "mean_absolute_difference_in_changes_between_members_as_percent_of_their_mean_size": 31.8}, "ωB97M-V against r²SCAN+rVV10": {"on_each_member's_sign": {"agree": 3, "disagree": 0}, "on_each_pair's_order": {"agree": 3, "disagree": 0}, "mean_difference": 0.0367, "mean_absolute_difference_as_percent_of_the_mean_size": 29.7, "mean_absolute_difference_in_changes_between_members_as_percent_of_their_mean_size": 21.2}, "RPBE against r²SCAN+rVV10": {"on_each_member's_sign": {"agree": 7, "disagree": 0, "too_close_to_tell": 2}, "on_each_pair's_order": {"agree": 27, "disagree": 4, "too_close_to_tell": 5}, "mean_difference": -0.00333, "mean_absolute_difference_as_percent_of_the_mean_size": 30.6, "mean_absolute_difference_in_changes_between_members_as_percent_of_their_mean_size": 41.5}}}, {"quantity": "the segregation energy from a deep layer to the lowest site in the second outermost layer of the atoms that it replaces, with any cover left in place, in eV", "methods_and_checks": ["Plane-wave PAW DFT on slabs in the DFT code, with no zero-point terms. The structures were relaxed with r²SCAN+rVV10, and any other method is a single point on those. This sort of step missed our check against measurements. Against 6 measured segregation enthalpies on Si(001) and Ge(001), r²SCAN+rVV10 was off by 0.29 eV on average (53% of their mean size), and too low in 4. On the same structures the error was 0.30 eV (53%) in HSE06-D3(BJ), 0.26 eV (47%) in rev-vdW-DF2, 0.28 eV (51%) in RPBE. Of 9 differences over 0.3 eV between those cases, r²SCAN+rVV10 had the right sign in 8, and was off by 0.39 eV (72%) on average. The references are all one laboratory's, from growth that may not have reached equilibrium, and no compound was checked. RPBE has no dispersion term, so can put a state that dispersion binds, as it does a large adsorbed molecule, far too high. The methods' agreement is therefore also counted without it. "], "members": [{"member": "Al", "r²SCAN+rVV10": -0.2, "HSE06-D3(BJ)": -0.21, "rev-vdW-DF2": -0.19, "RPBE": -0.21, "ωB97M-V": -0.2}, {"member": "B", "r²SCAN+rVV10": -0.63, "HSE06-D3(BJ)": -0.66, "rev-vdW-DF2": -0.58, "RPBE": -0.63, "ωB97M-V": -0.67}, {"member": "Be", "note": "Its own record lists a doubt. The program warned of one of its states in HSE06-D3(BJ).", "r²SCAN+rVV10": -0.38, "HSE06-D3(BJ)": -0.41, "rev-vdW-DF2": -0.38, "RPBE": -0.44}, {"member": "Cd", "note": "Its own record lists a doubt. The program warned of one of its states in HSE06-D3(BJ).", "r²SCAN+rVV10": -0.29, "HSE06-D3(BJ)": -0.33, "rev-vdW-DF2": -0.28, "RPBE": -0.33}, {"member": "Ga", "r²SCAN+rVV10": -0.2, "HSE06-D3(BJ)": -0.2, "rev-vdW-DF2": -0.18, "RPBE": -0.19, "ωB97M-V": -0.2}, {"member": "Ge", "r²SCAN+rVV10": -0.24, "HSE06-D3(BJ)": -0.22, "rev-vdW-DF2": -0.29, "RPBE": -0.27}, {"member": "Mg", "note": "Its own record lists a doubt. The program warned of one of its states in HSE06-D3(BJ).", "r²SCAN+rVV10": -0.26, "HSE06-D3(BJ)": -0.28, "rev-vdW-DF2": -0.24, "RPBE": -0.29}, {"member": "Si", "r²SCAN+rVV10": -0.55, "HSE06-D3(BJ)": -0.57, "rev-vdW-DF2": -0.5, "RPBE": -0.52}, {"member": "Zn", "note": "Its own record lists a doubt. The program warned of one of its states in HSE06-D3(BJ).", "r²SCAN+rVV10": -0.17, "HSE06-D3(BJ)": -0.18, "rev-vdW-DF2": -0.17, "RPBE": -0.21}], "agreement": {"margin": 0.03, "all methods but RPBE": {"on_each_member's_sign": {"agree": 9, "disagree": 0}, "on_each_pair's_order": {"agree": 28, "disagree": 1, "too_close_to_tell": 7}}, "all methods": {"on_each_member's_sign": {"agree": 9, "disagree": 0}, "on_each_pair's_order": {"agree": 28, "disagree": 1, "too_close_to_tell": 7}}, "HSE06-D3(BJ) against r²SCAN+rVV10": {"on_each_member's_sign": {"agree": 9, "disagree": 0}, "on_each_pair's_order": {"agree": 29, "disagree": 0, "too_close_to_tell": 7}, "mean_difference": -0.0156, "mean_absolute_difference_as_percent_of_the_mean_size": 6.2, "mean_absolute_difference_in_changes_between_members_as_percent_of_their_mean_size": 11.5}, "rev-vdW-DF2 against r²SCAN+rVV10": {"on_each_member's_sign": {"agree": 9, "disagree": 0}, "on_each_pair's_order": {"agree": 30, "disagree": 0, "too_close_to_tell": 6}, "mean_difference": 0.0122, "mean_absolute_difference_as_percent_of_the_mean_size": 7.2, "mean_absolute_difference_in_changes_between_members_as_percent_of_their_mean_size": 18.2}, "ωB97M-V against r²SCAN+rVV10": {"on_each_member's_sign": {"agree": 3, "disagree": 0}, "on_each_pair's_order": {"agree": 2, "disagree": 0, "too_close_to_tell": 1}, "mean_difference": -0.0133, "mean_absolute_difference_as_percent_of_the_mean_size": 3.9, "mean_absolute_difference_in_changes_between_members_as_percent_of_their_mean_size": 9.3}, "RPBE against r²SCAN+rVV10": {"on_each_member's_sign": {"agree": 9, "disagree": 0}, "on_each_pair's_order": {"agree": 31, "disagree": 0, "too_close_to_tell": 5}, "mean_difference": -0.0189, "mean_absolute_difference_as_percent_of_the_mean_size": 8.6, "mean_absolute_difference_in_changes_between_members_as_percent_of_their_mean_size": 18.5}}}]}